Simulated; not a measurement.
{"formula": "NaBrO3", "space_group": "P2_13", "property": "the elastic constants, and the bulk, shear and Young's moduli", "method": {"name": "small strains, starting from the crystal as relaxed in BLYP", "program": "our DFT code", "run_in": "BLYP", "as_run": ["Our DFT code strained the relaxed crystal, in BLYP."], "in_general": "The cell is strained slightly along each independent direction, its atoms are relaxed, and the elastic constants are read from the stresses, in the ground state's own method and magnetic order. The moduli are Hill's means for a dense polycrystal at 0 K. They say how a perfect crystal gives at first, and nothing of when it yields or breaks. Our DFT code, VASP or ABINIT gives the forces and stresses, and our own scripts fit the constants to them. Outside our DFT code they also relax the atoms, and they correct VASP's stress for its cutoff."}, "notes": ["Our DFT code strained the relaxed crystal, in BLYP."], "structure": {"cell": {"a": 6.903}, "sites": [["Na", "4a", 0.0772, 0.0772, 0.0772], ["Br", "4a", 0.4083, 0.4083, 0.4083], ["O", "12b", 0.0074, 0.2117, 0.4001]], "relaxed_in": "BLYP", "starting_structure": "a measured one from the Crystallography Open Database"}, "values": {"bulk_modulus_in_GPa": 23, "shear_modulus_in_GPa": 14, "Young's_modulus_in_GPa": 35}, "notes_on_the_results": {"notes": ["Elastic constants in GPa (atoms relaxed under strains of about 1%): C₁₁ = 41.8, C₁₂ = 13.2, C₄₄ = 14.1.", "A polycrystal, by Hill's mean: bulk modulus 22.8 GPa, shear modulus 14.2 GPa, Young's modulus 35.2 GPa, Poisson's ratio 0.24."]}, "run_times": {"this_calculation": ["Our DFT code, BLYP relaxation in a fixed cell for the elastic constants, 2 runs (20 atoms, 54 k-points, 8 steps): 29 to 49 s each on 16 vCPUs.", "Our DFT code, BLYP relaxation in a fixed cell for the elastic constants (20 atoms, 54 k-points, 2 steps): 8 s on 4 vCPUs (AMD EPYC).", "Together these used 21 vCPU-minutes."]}}